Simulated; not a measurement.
{"formula": "CeCd3P3", "space_group": "P6_3/mmc", "property": "effective masses", "method": {"name": "r²SCAN without spin–orbit coupling or phonons, as the bare bands' conductivity masses, averaged over each edge's carriers at 300 K", "program": "The DFT code and BoltzTraP2 26.3.1"}, "notes": ["A carrier's mass is the harmonic mean over directions.", "The distance to the next band is the least at one k-point, among the states within 0.1 eV of the edge.", "The masses are averaged over magnetic domains.", "Spin–orbit coupling splits a degenerate valence top, and can make the holes' density-of-states mass lighter.", "The moments are held in their order, which a real crystal may have lost at 300 K. Another order, even of nearly the same energy, can halve or double a heavy mass.", "Values are capped at 50 mₑ. A heavier mass is only rough, and the interpolation's noise can make it far too light.", "The remaining notes are on the crystal's structure and ground state.", "r²SCAN leaves the 4f electron of trivalent Ce at the Fermi level, which can make an insulator a metal. A partly filled 4f shell has several states in r²SCAN, and a calculation can end in one that is up to 0.1 eV per atom above the lowest.", "In our tests on intermetallic compounds and pnictides of trivalent Ce, HSE06 narrowed the gap in over a third, and widened it in most others. So the gap in r²SCAN can be too wide as well as too narrow.", "r²SCAN can choose the wrong magnetic order, or give one to a crystal that really has none."], "caution": "Some of these results are doubtful; see the notes after them.", "values": {"electron_mass_mₑ": 8.2, "electron_masses_by_direction_mₑ": {"in the ab plane": 6.5, "along c": 17}, "electron_density_of_states_mass_mₑ": 14, "effective_density_of_conduction_states_at_300_K_per_cm3": 1.3e+21, "distance_to_the_next_conduction_band_of_its_spin_eV": 0.0, "hole_mass_mₑ": "over 50", "hole_masses_by_direction_mₑ": {"in the ab plane": 42, "along c": "over 50"}, "hole_density_of_states_mass_mₑ": 19, "effective_density_of_valence_states_at_300_K_per_cm3": 2.1e+21, "distance_to_the_next_valence_band_of_its_spin_eV": 0.0}, "structure": {"cell": {"a": 4.296, "c": 21.093}, "sites": [["Ce", "2a", 0, 0, 0], ["Cd", "2c", "1/3", "2/3", 0.25], ["Cd", "4f", "1/3", "2/3", 0.6271], ["P", "2d", "1/3", "2/3", 0.75], ["P", "4f", "1/3", "2/3", 0.0782]], "relaxed_in": "r²SCAN", "starting_structure": "a calculated one, made by putting other elements into a structure from the Materials Project or the Crystallography Open Database and relaxing it with the learned potential PET-OMat"}, "ground_state": {"method": "r²SCAN", "program": "dft", "energy_above_hull_meV_per_atom": 0, "magnetic_order": "antiferromagnetic", "kind_of_order_is_decided_in_this_method": false}, "notes_on_the_results": {"notes": ["Holes: 42.0 mₑ in the ab plane and 420 along c, with a harmonic mean of 60. Their density-of-states mass, with all bands and valleys, is 18.9 mₑ. Two bands of one spin meet at the edge, to within 5 meV.", "The conduction band may be cerium's 4f, which r²SCAN misplaces.", "The magnetic cell is twice as large as the crystal's primitive cell. That folds the bands, so the next band can be the same one, brought from another wavevector.", "The remaining notes are on the crystal's structure and ground state.", "The magnetic order is undecided, since the lowest states are too close to rank with confidence.", "The gap depends on the order: in r²SCAN and on the same k-points, another state, with a net moment of 1.0 μB per formula unit, has a gap that is 0.08 eV narrower."], "on_the_method": {"known_error": "We have no test on magnets or on bands as narrow as its electrons' and holes', whose masses depend strongly on the functional, and whose real carriers often hop as small polarons."}}, "run_times": {"this_property": ["r²SCAN single point with band energies, 7 runs (28 atoms, 144 k-points, spin-polarised): from 87 s (bands at 1 k-point) to 13 min (bands at 320 k-points) on 16 vCPUs, summing to 55 min.", "BoltzTraP2, band interpolation and Boltzmann transport (28 atoms, 32 bands, 466 irreducible k-points): 16 s on 4 vCPUs (AMD EPYC).", "Together these used 15 vCPU-hours."]}}